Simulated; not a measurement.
{"formula": "C8H4Cu3IN8", "space_group": "C2/m", "property": "band gap", "method": {"name": "HSE06, without phonons or spin–orbit coupling, but for the values that name the coupling", "program": "dft", "known_error": "In our tests on 80 compounds of Cu or Ag, HSE06 missed the measured gap by 0.35 eV on average, and was usually too narrow."}, "notes": ["The change that spin–orbit coupling makes to the gap is from HSE06 made self-consistent with it.", "Coordinates of k are in the reciprocal axes of the conventional cell.", "The remaining notes are on the crystal's structure and ground state.", "r²SCAN binds monovalent Cu in halides too weakly against divalent Cu and the metal, by 0.3 to 0.5 eV for each Cu atom in our tests against measurement. So it makes the real CuCl, CuBr and CuI unstable, and halides with less Cu too stable."], "structure": {"cell": {"a": 13.425, "b": 12.619, "c": 7.845, "beta": 124.62}, "sites": [["Cu", "4g", 0, 0.1355, 0], ["Cu", "4h", 0, 0.1899, 0.5], ["Cu", "4i", 0.206, 0, 0.8038], ["C", "4i", 0.2736, 0, 0.2866], ["C", "4i", 0.4579, 0, 0.7073], ["C", "8j", 0.088, 0.4046, 0.397], ["C", "8j", 0.1808, 0.4043, 0.6084], ["C", "8j", 0.2306, 0.3051, 0.7196], ["N", "8j", 0.1467, 0.3137, 0.0657], ["N", "8j", 0.1535, 0.2126, 0.1229], ["N", "8j", 0.1665, 0.2163, 0.6802], ["N", "8j", 0.2461, 0.144, 0.8162], ["H", "4i", 0.2029, 0, 0.1221], ["H", "4i", 0.4713, 0, 0.1283], ["H", "8j", 0.0529, 0.3307, 0.3121], ["I", "4i", 0.0222, 0, 0.2843]], "relaxed_in": "r²SCAN+rVV10", "starting_structure": "a measured one from the Crystallography Open Database"}, "values": {"band_gap_eV": 3.07, "gap_type": "direct", "valence_top_at": "zone-boundary point k = (0.5, 0.5, 0)", "conduction_bottom_at": "zone-boundary point k = (0.5, 0.5, 0)", "least_direct_gap_eV": 3.07, "band_gap_with_spin_orbit_eV": 2.96, "least_direct_gap_with_spin_orbit_eV": 2.96}, "ground_state": {"method": "r²SCAN+rVV10", "program": "dft", "energy_above_hull_meV_per_atom": 272, "band_gap_eV": 1.95, "band_gap_with_spin_orbit_eV": 1.9, "magnetic_order": "none"}, "notes_on_the_results": {"notes": ["The conduction bands are as low at the zone-boundary point k = (1, 0, −0.5), to within 0.01 eV."]}, "run_times": {"this_property": ["HSE06 single point with band energies, 2 runs (48 atoms): 44 s (12 k-points, bands at 2 k-points) and 53 s (18 k-points, bands at 5 k-points) on 16 vCPUs (AMD EPYC).", "HSE06+SOC single point with band energies (48 atoms, 12 k-points, bands at 2 k-points): 3.7 min on 32 vCPUs (Intel Xeon).", "Together these used 2.4 vCPU-hours."]}}